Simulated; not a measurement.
{"series": "H beside Sn on the In site of bixbyite In₂O₃ in a stack of amorphous Al₂O₃ on bixbyite In₂O₃(001), by its depth at interface 1, bixbyite In₂O₃(001) under amorphous Al₂O₃", "what_changes": "its depth, and with it the local bonds and strain, which differ from site to site", "about": "These values are gathered from the members' own records, and the series may have further members that aren't given here. A pair of members is compared in the methods that have both. The methods disagree on it if two put it in opposite orders, each by more than any stated margin, and it's otherwise too close to tell if one is within that margin. Signs are counted likewise. A percentage is null where the mean size is within the margin. Agreement between methods doesn't show that they're right.", "quantities": [{"quantity": "the binding energy against the free atoms or radicals, in eV, with the Fermi level at mid-gap in bixbyite In₂O₃", "methods_and_checks": ["Plane-wave PAW DFT, with waves that fade out about a cutoff of 510 eV and end at 561, the one k-point (¼, ¼, ¼) and 0.01 eV of Gaussian smearing. The meta-GGA r²SCAN and the screened hybrid HSE06 each relaxed all the atoms, at a fixed lattice. The learned potential PET-MAD proposed the forms. Each defect is in its lowest held charge, and a group such as OH is whole unless a note says otherwise. A layer's band edges are calculated apart, in the same functional on a k-mesh, and lined up by the potential at its inner atoms. They are the bulk material's, and lack a thin layer's confinement, though a monolayer's are those of the lone sheet. A crystal's have r²SCAN's shift from spin–orbit coupling, which nothing else has, and a glass's lie in the tails of its bands. Against 10 measured activation energies of H₂'s reaction with dangling bonds and of the H's loss, with zero-point terms, HSE06 was 0.35 eV off on average (16% of their size). That missed our marks, but beat predicting no change between like cases. The others' mean misses were: HISS 0.36 eV (17%), r²SCAN 0.39 eV (18%). At the Si and Ge of a channel, its barriers counted from H₂ in the gas were on average 0.33 eV too low (21%), and its energies to free an H atom 0.48 eV too high (18%). Some of the measured barriers count from H₂ dissolved in the oxide, which could move that first error by 0.1 eV (6%) either way. Those are all in Si, SiGe, SiC or SiO₂, and no other material's, passivant's or step's energy was checked. r²SCAN's anharmonic X–H stretches were on average 2.6% from 12 measured ones, some of them on free surfaces. That failed our check, as it did no better between like cases than predicting no change. Against 10 measured levels of dangling bonds at Si and SiC under SiO₂, HSE06 was 0.58 eV off on average (28% of the gap). That failed our check, as it did no better between like cases than predicting no change. On Si its +1/0 levels were on average 0.31 eV too low (28%), and its 0/−1 levels 0.13 eV too high (12%). On SiC those of a C adatom over a second-layer C, which may not be the measured centre, were 2.01 eV too high (62%). Against 46 measured levels of main-group defects in bulk crystals, placed in the middle of such stacks' channels, HSE06 gave a value for 43, and was 0.13 eV off on average (7% of the gap). That missed our marks, but beat predicting no change between like cases. Against 24 measured levels of transition metals placed likewise, HSE06 was 0.18 eV off on average (13% of the gap). That passed our check. Against 9 measured levels in insulators, which are less surely assigned, HSE06 gave a value for 7, and was 0.54 eV off on average (8% of the insulator's calculated gap), mostly too low. That missed our marks, but beat predicting no change between like cases. Against 36 measured valence offsets at insulators, HSE06 was 0.73 eV off on average (36% of their size), mostly too low. That missed our marks, but beat predicting no change between like cases. HSE06's isotropic hyperfine couplings were a median of 22% from 9 measured ones. That missed our marks, but beat predicting no change between like cases. On amorphous Al₂O₃ on bixbyite In₂O₃(001): The disorder of so small a cell leaves a built-in field of about 0.5 V/nm in the film, in HSE06, which shifts its levels with depth."], "members": [{"member": "at a depth of 0.9 Å (In47, which was bonded to six O)", "note": "At mid-gap HSE06 has the charge +1 when bare, and +2 with the passivant. In HSE06's charge +1 the passivant is beyond a covalent bond's length from every atom of the stack.", "HSE06": 3.83, "HISS": 3.97, "r²SCAN": 3.51}, {"member": "at a depth of 3.7 Å (In38, which was bonded to six O)", "note": "At mid-gap HSE06 has the charge +1 when bare, and +2 with the passivant.", "HSE06": 3.26, "HISS": 3.35, "r²SCAN": 2.96}, {"member": "at a depth of 6.6 Å (In25, which was bonded to six O)", "note": "At mid-gap HSE06 has the charge +1 when bare, and +2 with the passivant.", "HSE06": 3.38, "HISS": 3.46, "r²SCAN": 3.02}], "agreement": {"margin": 0.05, "all methods": {"on_each_member's_sign": {"agree": 3, "disagree": 0}, "on_each_pair's_order": {"agree": 3, "disagree": 0}}, "HISS against HSE06": {"on_each_member's_sign": {"agree": 3, "disagree": 0}, "on_each_pair's_order": {"agree": 3, "disagree": 0}, "mean_difference": 0.103, "mean_absolute_difference_as_percent_of_the_mean_size": 3.0, "mean_absolute_difference_in_changes_between_members_as_percent_of_their_mean_size": 10.5}, "r²SCAN against HSE06": {"on_each_member's_sign": {"agree": 3, "disagree": 0}, "on_each_pair's_order": {"agree": 3, "disagree": 0}, "mean_difference": -0.327, "mean_absolute_difference_as_percent_of_the_mean_size": 9.4, "mean_absolute_difference_in_changes_between_members_as_percent_of_their_mean_size": 10.5}}}, {"quantity": "the energy that passivation takes up, in eV, with atoms exchanged with their elements and the Fermi level at mid-gap in bixbyite In₂O₃", "methods_and_checks": ["Plane-wave PAW DFT, with waves that fade out about a cutoff of 510 eV and end at 561, the one k-point (¼, ¼, ¼) and 0.01 eV of Gaussian smearing. The meta-GGA r²SCAN and the screened hybrid HSE06 each relaxed all the atoms, at a fixed lattice. The learned potential PET-MAD proposed the forms. Each defect is in its lowest held charge, and a group such as OH is whole unless a note says otherwise. A layer's band edges are calculated apart, in the same functional on a k-mesh, and lined up by the potential at its inner atoms. They are the bulk material's, and lack a thin layer's confinement, though a monolayer's are those of the lone sheet. A crystal's have r²SCAN's shift from spin–orbit coupling, which nothing else has, and a glass's lie in the tails of its bands. Against 10 measured activation energies of H₂'s reaction with dangling bonds and of the H's loss, with zero-point terms, HSE06 was 0.35 eV off on average (16% of their size). That missed our marks, but beat predicting no change between like cases. The others' mean misses were: HISS 0.36 eV (17%), r²SCAN 0.39 eV (18%). At the Si and Ge of a channel, its barriers counted from H₂ in the gas were on average 0.33 eV too low (21%), and its energies to free an H atom 0.48 eV too high (18%). Some of the measured barriers count from H₂ dissolved in the oxide, which could move that first error by 0.1 eV (6%) either way. Those are all in Si, SiGe, SiC or SiO₂, and no other material's, passivant's or step's energy was checked. r²SCAN's anharmonic X–H stretches were on average 2.6% from 12 measured ones, some of them on free surfaces. That failed our check, as it did no better between like cases than predicting no change. Against 10 measured levels of dangling bonds at Si and SiC under SiO₂, HSE06 was 0.58 eV off on average (28% of the gap). That failed our check, as it did no better between like cases than predicting no change. On Si its +1/0 levels were on average 0.31 eV too low (28%), and its 0/−1 levels 0.13 eV too high (12%). On SiC those of a C adatom over a second-layer C, which may not be the measured centre, were 2.01 eV too high (62%). Against 46 measured levels of main-group defects in bulk crystals, placed in the middle of such stacks' channels, HSE06 gave a value for 43, and was 0.13 eV off on average (7% of the gap). That missed our marks, but beat predicting no change between like cases. Against 24 measured levels of transition metals placed likewise, HSE06 was 0.18 eV off on average (13% of the gap). That passed our check. Against 9 measured levels in insulators, which are less surely assigned, HSE06 gave a value for 7, and was 0.54 eV off on average (8% of the insulator's calculated gap), mostly too low. That missed our marks, but beat predicting no change between like cases. Against 36 measured valence offsets at insulators, HSE06 was 0.73 eV off on average (36% of their size), mostly too low. That missed our marks, but beat predicting no change between like cases. HSE06's isotropic hyperfine couplings were a median of 22% from 9 measured ones. That missed our marks, but beat predicting no change between like cases. On amorphous Al₂O₃ on bixbyite In₂O₃(001): The disorder of so small a cell leaves a built-in field of about 0.5 V/nm in the film, in HSE06, which shifts its levels with depth."], "members": [{"member": "at a depth of 0.9 Å (In47, which was bonded to six O)", "note": "At mid-gap HSE06 has the charge +1 when bare, and +2 with the passivant. In HSE06's charge +1 the passivant is beyond a covalent bond's length from every atom of the stack.", "HSE06": -1.56, "HISS": -1.71, "r²SCAN": -1.18}, {"member": "at a depth of 3.7 Å (In38, which was bonded to six O)", "note": "At mid-gap HSE06 has the charge +1 when bare, and +2 with the passivant.", "HSE06": -1.0, "HISS": -1.08, "r²SCAN": -0.62}, {"member": "at a depth of 6.6 Å (In25, which was bonded to six O)", "note": "At mid-gap HSE06 has the charge +1 when bare, and +2 with the passivant.", "HSE06": -1.12, "HISS": -1.2, "r²SCAN": -0.69}], "agreement": {"margin": 0.05, "all methods": {"on_each_member's_sign": {"agree": 3, "disagree": 0}, "on_each_pair's_order": {"agree": 3, "disagree": 0}}, "HISS against HSE06": {"on_each_member's_sign": {"agree": 3, "disagree": 0}, "on_each_pair's_order": {"agree": 3, "disagree": 0}, "mean_difference": -0.103, "mean_absolute_difference_as_percent_of_the_mean_size": 8.4, "mean_absolute_difference_in_changes_between_members_as_percent_of_their_mean_size": 12.5}, "r²SCAN against HSE06": {"on_each_member's_sign": {"agree": 3, "disagree": 0}, "on_each_pair's_order": {"agree": 3, "disagree": 0}, "mean_difference": 0.397, "mean_absolute_difference_as_percent_of_the_mean_size": 32.3, "mean_absolute_difference_in_changes_between_members_as_percent_of_their_mean_size": 8.9}}}]}